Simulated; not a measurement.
{"material": "amorphous Si₄O₅N₂", "defect": "O in place of N", "method": "These results are calculated by density functional theory, in the hybrid HSE06 unless a key names another functional. The film is modelled by 6 periodic cells, with no surface, which were chosen from 32 for a low energy, a wide gap and few dangling bonds. First learned NEP potentials quenched them from the melt at about 4 K/ps and a chosen density, with springs against gas molecules, and the learned PET-MAD-S 1.6 annealed those. r²SCAN then aged each by keeping whichever of over 100 local disturbances lowered it, and r²SCAN+rVV10 relaxed it to zero stress. Plain r²SCAN then relaxed its atoms once more. Each site is a random N atom of a cell. The film only relaxes about the defect, and isn't melted or annealed with it, so an impurity that was there during growth may be bonded otherwise. Our plane-wave PAW DFT code relaxed each charge at fixed volume and spin, first in r²SCAN (500 eV) from distorted starts and from the neighbouring charges' structures, and then in HSE06 (450 eV) from the best of those, at the k-point (¼, ¼, ¼), with Γ too for the band edges. Spin–orbit coupling and zero-point motion are left out. Charged cells have Kumagai and Oba's correction, and vertical levels that of Gake et al., both in our own code, with the film's dielectric constants from perturbation theory in r²SCAN, at Γ in one to three of its cells.", "known_error": "In our tests, mostly on vacancies, H and main-group guests in oxides and nitrides, a site's thermodynamic level in HSE06 moved by 0.05 eV in VASP at the same structures (root mean square), by 0.2 in a cell four times as large, and by 0.2 with 60% more starts, which moved a mean of six sites by 0.1. Most hardly moved, and a few by 1 eV or more. Those starts moved HSE06's vertical levels by 0.4 eV, and formation energies in both HSE06 and r²SCAN by 0.2, apart from two sites in Si₃N₄. Where we compared them, HSE06's gaps of such cells lay from about 1.5 eV under measured ones (SiO₂ and AlN) to about 1 over (Nb₂O₅), so whether a level near an edge is in a real film's gap isn't settled.", "check_against_measurements": "We found no measured level of an identified defect in an amorphous nitride. In HSE06, eleven vertical levels in amorphous oxides were 0.9 eV from measured absorption, photoemission and detrapping energies (root mean square), which misses our bar of 0.6, though an absorption also has the attraction that these leave out. The error in a change was 1.2 eV, against 2.1 for predicting none. HSE06's thermodynamic levels in two silicate glasses failed against redox potentials in melts: under 80% of pairs were in order, and changes were worse than predicting none. A melt compensates each charge and these cells don't, and the errors follow the defect's charge, by about 1 eV for each unit.", "warnings": ["Some of these results are doubtful; see the notes after them."], "definitions": "A level is the Fermi level at which two relaxed charges are equal in energy, whatever barrier lies between them. A vertical level keeps the atoms of its first charge, and has no attraction between electron and hole. Each method's edges are its own highest filled and lowest empty levels of the same cell with nothing added. They can be tail states, and they and the film's own traps can lie on the miscoordinated atoms that a fast quench leaves. U is the level at which a charge gains an electron less that at which it loses one. It is given only at sites where every carrier is on or beside the defect, so its mean needn't be the difference of the mean levels. A carrier counts as spread if under about half of it lies in a sphere of 15 atoms' volume. So small a cell can't hold a shallow, hydrogen-like state. A state with no unpaired electron is spin-restricted. Each method has its own state of each charge, which is the lowest that it found, except that one with a spread carrier has to be 0.7 eV lower to count, and one with a carrier trapped elsewhere 0.5 eV. Charges that weren't tried can be lower, as the film itself can trap further carriers. A bond is any contact within 0.45 Å of the covalent radii's sum that no third atom bridges at over 80°. Formation energies have the Fermi level at the method's own valence edge, and exchange atoms with O₂ molecules and N₂ molecules. They leave out what the glass itself gained, where undoing the defect shows a gain. An atom's spin or share is that in its Voronoi cell.", "charges_tried": ["+1", "0", "−1"], "site": "3 of 6", "place_angstrom": [6.32, 10.65, 8.86], "bonds_of_the_N_that_was_there_in_r2scan": "Si at 1.71, Si at 1.72, Si at 1.79 Å", "the_host_cells_atoms_by_number_of_bonds_in_r2scan": {"N": {"2": 1, "3": 19}, "O": {"2": 49, "3": 1}, "Si": {"4": 40}}, "structure_before_relaxing_made_from_the_r2scan_host": {"lattice_angstrom": [[11.6, 0.267, -0.137], [0.267, 11.379, 0.111], [-0.137, 0.111, 11.269]], "positions_angstrom": {"N1": [10.66, 8.31, 9.76], "N2": [9.03, 11.58, 1.66], "N3": [0.38, 2.73, 5.43], "N4": [5.75, 4.04, 0.46], "N5": [9.39, 2.13, 3.01], "N6": [0.46, 5.58, 5.05], "N7": [8.71, 9.1, 3.46], "N8": [8.63, 5.84, 7.69], "N9": [0.14, 0.65, 1.58], "N10": [6.67, 2.21, 2.33], "N11": [10.75, 4.31, 6.97], "N12": [6.75, 9.85, 6.01], "N13": [4.08, 11.04, 10.7], "N14": [3.14, 1.03, 8.37], "N15": [11.04, 7.17, 7.24], "N16": [11.23, 8.55, 4.75], "N17": [7.51, 11.49, 4.0], "N18": [1.23, 5.93, 2.29], "N19": [3.11, 2.29, 5.88], "O20": [8.53, 3.52, 9.01], "O21": [10.58, 6.41, 0.52], "O22": [11.06, 1.41, 7.45], "O23": [10.73, 4.4, 2.2], "O24": [3.9, 9.74, 8.29], "O25": [10.17, 6.84, 2.97], "O26": [8.75, 8.47, 7.62], "O27": [2.94, 11.08, 1.73], "O28": [3.9, 3.63, 8.17], "O29": [2.16, 3.85, 3.79], "O30": [10.66, 10.77, 3.22], "O31": [3.96, 5.94, 7.03], "O32": [4.07, 2.56, 1.99], "O33": [8.33, 3.08, 0.31], "O34": [1.47, 10.13, 3.6], "O35": [3.3, 7.2, 0.8], "O36": [1.34, 1.04, 10.48], "O37": [1.55, 10.59, 7.69], "O38": [4.62, 1.1, 4.02], "O39": [4.81, 9.13, 1.45], "O40": [5.85, 6.69, 0.59], "O41": [3.05, 4.59, 0.67], "O42": [1.83, 1.27, 3.64], "O43": [1.87, 7.54, 6.35], "O44": [5.56, 0.97, 6.52], "O45": [10.76, 10.06, 7.71], "O46": [6.25, 8.66, 4.02], "O47": [3.63, 11.07, 6.06], "O48": [3.56, 2.44, 10.71], "O49": [9.65, 4.41, 4.5], "O50": [1.16, 6.38, 10.83], "O51": [8.02, 4.45, 2.36], "O52": [11.61, 11.2, 5.51], "O53": [8.81, 10.16, 10.03], "O54": [7.75, 1.23, 9.98], "O55": [11.31, 10.87, 10.62], "O56": [6.25, 4.62, 7.84], "O57": [5.22, 0.18, 1.65], "O58": [1.4, 2.96, 7.97], "O59": [4.95, 8.57, 10.26], "O60": [7.26, 5.57, 10.06], "O61": [10.77, 5.58, 9.39], "O62": [6.6, 7.23, 6.44], "O63": [3.04, 6.22, 4.48], "O64": [4.67, 5.67, 9.63], "O65": [4.3, 8.2, 5.75], "O66": [10.1, 9.19, 1.02], "O67": [8.22, 11.56, 7.68], "O68": [10.29, 2.01, 10.48], "O69": [8.93, 7.15, 5.3], "Si70": [2.94, 1.07, 10.08], "Si71": [4.12, 3.39, 0.61], "Si72": [5.16, 1.51, 2.57], "Si73": [10.22, 0.91, 2.2], "Si74": [3.32, 6.95, 5.93], "Si75": [3.11, 10.95, 7.59], "Si76": [11.1, 5.98, 1.97], "Si77": [7.33, 9.91, 4.32], "Si78": [1.48, 0.11, 2.59], "Si79": [4.7, 5.01, 8.13], "Si80": [7.89, 1.13, 2.8], "Si81": [7.65, 4.85, 8.64], "Si82": [8.73, 2.47, 10.25], "Si83": [4.25, 1.02, 5.56], "Si84": [11.66, 11.25, 7.12], "Si85": [5.82, 5.58, 10.8], "Si86": [10.34, 5.67, 7.84], "Si87": [4.74, 7.85, 0.46], "Si88": [5.88, 8.44, 5.6], "Si89": [10.32, 8.54, 8.07], "Si90": [9.41, 10.02, 2.23], "Si91": [8.19, 7.19, 6.76], "Si92": [10.2, 9.68, 10.7], "Si93": [9.71, 7.88, 4.1], "Si94": [9.41, 3.85, 3.0], "Si95": [1.88, 2.52, 4.67], "Si96": [2.24, 5.98, 0.85], "Si97": [0.07, 2.6, 7.14], "Si98": [2.92, 2.53, 7.57], "Si99": [11.06, 4.46, 5.28], "Si100": [11.49, 0.99, 10.96], "Si101": [11.18, 6.78, 10.39], "Si102": [7.14, 3.5, 1.34], "Si103": [1.76, 5.41, 3.88], "Si104": [6.72, 11.09, 7.17], "Si105": [0.36, 7.08, 5.94], "Si106": [4.88, 10.02, 9.55], "Si107": [7.88, 11.23, 9.26], "Si108": [11.73, 10.12, 4.33], "Si109": [4.36, 10.63, 1.11], "O110": [6.32, 10.65, 8.86]}}, "gap_in_hse06_ev": 5.06, "gap_in_r2scan_ev": 4.09, "levels": [{"charges": "+1/0", "above_valence_edge_in_hse06_ev": 2.55, "below_conduction_edge_in_hse06_ev": 2.51, "above_valence_edge_in_r2scan_ev": 1.73, "notes_on_hse06": ["Here a carrier lies mainly on the film's atoms beyond the defect's first neighbours at charge 0, in a trap that the film has anyway or that the defect made."]}, {"charges": "0/−1", "above_valence_edge_in_hse06_ev": 2.98, "below_conduction_edge_in_hse06_ev": 2.08, "above_valence_edge_in_r2scan_ev": 2.28, "notes_on_hse06": ["Here a carrier lies mainly on the film's atoms beyond the defect's first neighbours at charge 0 and −1, in a trap that the film has anyway or that the defect made."]}], "states_in_hse06": [{"charge": "+1", "unpaired_electrons": 0, "lowest_of_the_charges_tried_at_fermi_levels": "below 2.55 eV", "formation_energy_in_hse06_ev": -5.37, "formation_energy_in_r2scan_ev": -4.65, "correction_included_in_hse06_ev": 0.27, "bonds_of_the_added_O": "Si at 1.61, Si at 1.62 Å", "unpaired_electrons_tried_in_either_method": [0], "starts": {"HSE06": 1, "r²SCAN": 8}, "largest_force_ev_per_angstrom": 0.019, "relaxed_positions_of_atoms_that_moved_over_0.15_angstrom": {"N2": [8.91, 11.58, 1.88], "N10": [6.65, 2.19, 2.53], "N17": [7.72, 11.51, 4.46], "O24": [4.11, 9.81, 8.28], "O33": [8.24, 2.89, 0.36], "O38": [4.55, 0.96, 3.94], "O44": [5.64, 1.12, 6.26], "O53": [8.93, 10.26, 9.77], "O54": [7.72, 1.24, 9.78], "O66": [9.99, 9.28, 0.9], "O67": [8.06, 11.58, 7.5], "Si80": [7.91, 1.18, 3.05], "Si104": [7.13, 11.45, 6.17], "Si107": [7.83, 11.24, 9.09], "O110": [6.39, 10.56, 9.34]}}, {"charge": "0", "unpaired_electrons": 1, "carriers": "some trapped elsewhere in the film", "lowest_of_the_charges_tried_at_fermi_levels": "above 2.55 eV and below 2.98 eV", "formation_energy_in_hse06_ev": -2.82, "formation_energy_in_r2scan_ev": -2.91, "bonds_of_the_added_O": "Si at 1.61, Si at 1.61 Å", "atoms_with_most_spin": [{"atom": "Si90", "spin": 0.67, "from_the_added_atom_angstrom": 4.3, "bonds": "O at 1.64, N at 1.71, N at 1.75 Å"}], "other_minima": [{"uncorrected_energy_over_this_in_hse06_ev": 2.61, "unpaired_electrons": 1, "carriers": "on or beside the defect"}, {"uncorrected_energy_over_this_in_hse06_ev": 2.87, "unpaired_electrons": 1, "carriers": "on or beside the defect"}], "unpaired_electrons_tried_in_either_method": [1], "starts": {"HSE06": 3, "r²SCAN": 17}, "largest_force_ev_per_angstrom": 0.03, "relaxed_positions_of_atoms_that_moved_over_0.15_angstrom": {"N2": [8.94, 11.54, 1.95], "N9": [0.02, 0.56, 1.61], "N10": [6.62, 2.18, 2.52], "N17": [7.67, 11.56, 4.47], "O22": [11.22, 1.3, 7.4], "O24": [4.26, 9.85, 8.26], "O30": [10.76, 11.18, 3.8], "O33": [8.23, 2.92, 0.35], "O34": [1.44, 10.0, 3.43], "O37": [1.74, 10.5, 8.13], "O38": [4.51, 0.92, 3.95], "O44": [5.56, 1.07, 6.29], "O45": [10.88, 10.01, 7.61], "O52": [12.35, 10.94, 5.71], "O53": [8.99, 10.29, 9.67], "O54": [7.74, 1.26, 9.79], "O66": [9.92, 9.29, 0.81], "O67": [8.02, 11.63, 7.5], "Si73": [10.19, 0.79, 2.43], "Si75": [3.23, 10.95, 7.71], "Si80": [7.91, 1.18, 3.04], "Si84": [11.96, 11.13, 7.24], "Si90": [8.73, 9.85, 1.79], "Si92": [10.22, 9.74, 10.55], "Si104": [7.09, 11.45, 6.16], "Si106": [4.95, 10.03, 9.7], "Si107": [7.85, 11.27, 9.08], "O110": [6.44, 10.58, 9.44]}}, {"charge": "−1", "unpaired_electrons": 0, "carriers": "some trapped elsewhere in the film", "lowest_of_the_charges_tried_at_fermi_levels": "above 2.98 eV", "formation_energy_in_hse06_ev": 0.17, "formation_energy_in_r2scan_ev": -0.63, "correction_included_in_hse06_ev": 0.61, "bonds_of_the_added_O": "Si at 1.60, Si at 1.62 Å", "trapped_pairs": [{"what": "a pair of electrons", "mainly_on": [{"atom": "Si77", "share": 0.19, "from_the_added_atom_angstrom": 5.4, "bonds": "O at 1.67, N at 1.73, N at 1.77 Å"}, {"atom": "Si90", "share": 0.15, "from_the_added_atom_angstrom": 4.2, "bonds": "O at 1.65, N at 1.68, N at 1.72 Å"}, {"atom": "N17", "share": 0.13, "from_the_added_atom_angstrom": 5.4, "bonds": "Si at 1.60, Si at 1.62 Å"}, {"atom": "N7", "share": 0.11, "from_the_added_atom_angstrom": 5.8, "bonds": "Si at 1.66, Si at 1.72, Si at 1.73 Å"}]}], "unpaired_electrons_tried_in_either_method": [0, 2], "starts": {"HSE06": 1, "r²SCAN": 31}, "largest_force_ev_per_angstrom": 0.022, "relaxed_positions_of_atoms_that_moved_over_0.15_angstrom": {"N2": [8.92, 11.6, 2.0], "N7": [8.86, 9.09, 3.46], "N10": [6.63, 2.22, 2.49], "N12": [6.57, 9.87, 5.21], "N17": [7.94, 12.12, 4.76], "O22": [11.29, 1.34, 7.45], "O24": [4.31, 9.89, 8.19], "O26": [8.85, 8.55, 7.53], "O30": [10.77, 11.17, 3.76], "O33": [8.12, 2.81, 0.22], "O34": [1.45, 10.0, 3.46], "O35": [3.28, 7.2, 0.96], "O37": [1.76, 10.46, 8.12], "O38": [4.5, 0.91, 3.89], "O44": [5.47, 0.9, 6.28], "O45": [10.92, 10.04, 7.68], "O46": [6.33, 7.89, 3.86], "O47": [3.48, 11.05, 6.06], "O51": [8.05, 4.42, 2.21], "O52": [12.31, 11.0, 5.72], "O53": [8.95, 10.29, 9.57], "O54": [7.7, 1.25, 9.5], "O55": [11.23, 10.76, 10.76], "O57": [5.19, 0.26, 1.51], "O59": [4.7, 8.51, 10.28], "O62": [6.69, 7.4, 6.52], "O66": [9.39, 9.27, 0.74], "O67": [7.76, 11.17, 7.39], "O68": [10.18, 1.89, 10.45], "Si73": [10.18, 0.81, 2.42], "Si77": [7.16, 9.33, 3.63], "Si80": [7.95, 1.31, 3.17], "Si82": [8.64, 2.39, 10.14], "Si83": [4.12, 0.93, 5.44], "Si84": [11.98, 11.16, 7.27], "Si88": [5.92, 8.31, 5.4], "Si90": [8.57, 9.96, 2.0], "Si92": [10.01, 9.7, 10.61], "Si93": [9.85, 7.94, 4.14], "Si104": [7.07, 11.39, 5.91], "Si107": [7.74, 11.16, 8.99], "Si108": [11.85, 10.18, 4.42], "O110": [6.4, 10.5, 9.62]}}], "notes_on_the_results": {"warnings": ["HSE06 often shares a hole between two O in silica, as at five of our six sites of Al there, where spin resonance finds it on one.", "In Si₃N₄, in both HSE06 and r²SCAN, a longer search lowered a few sites of defects in place of N by 2 eV or more, as the network rebonded about them, so these formation energies are the least settled."]}}